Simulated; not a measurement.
{"formula": "Cs2TiP2", "space_group": "Ibam", "property": "electric field gradients and quadrupole couplings", "method": {"name": "r²SCAN+rVV10", "program": "dft", "known_error": "In our tests on 74 crystals, 83 quadrupole couplings of various elements lay typically 10% from the measured ones, and within 25% four times in five, though small ones can be far off."}, "notes": ["The gradients are for atoms at rest. Vzz is the tensor's principal value of largest size. A coupling is the size of eQVzz/h, for the isotope's tabulated quadrupole moment Q (Stone, IAEA, INDC(NDS)-0833, 2021)."], "caution": "The crystal's structure or ground state is in some doubt; see the notes after the results.", "values": {"sites": {"Cs": {"Vzz_1e21_V_per_m2": -6.28, "asymmetry": 0.37, "isotope": "133Cs", "quadrupole_coupling_size_MHz": 0.521, "highest_NQR_line_MHz": 0.11}, "Ti": {"Vzz_1e21_V_per_m2": -5.23, "asymmetry": 0.02, "Vzz_axis": "along c", "isotope": "49Ti", "quadrupole_coupling_size_MHz": 31.2, "highest_NQR_line_MHz": 6.7}, "P": {"Vzz_1e21_V_per_m2": 4.02, "asymmetry": 0.25}}}, "structure": {"cell": {"a": 7.578, "b": 14.076, "c": 6.449}, "sites": [["Cs", "8j", 0.1449, 0.3451, 0], ["Ti", "4a", 0, 0, 0.25], ["P", "8j", 0.1645, 0.0892, 0]], "relaxed_in": "r²SCAN+rVV10", "starting_structure": "a calculated one from the Alexandria database"}, "ground_state": {"method": "r²SCAN+rVV10", "program": "dft", "energy_above_hull_meV_per_atom": 0, "magnetic_order": "none"}, "notes_on_the_results": {"notes": ["The remaining notes are on the crystal's structure and ground state.", "At its size, the gap in r²SCAN+rVV10 is typically 20 to 40% too narrow, by our tests, and can be under half the real one."]}, "run_times": {"this_property": ["r²SCAN+rVV10 single point with electric field gradients (10 atoms, 120 k-points): 31 s on 4 vCPUs (Intel Xeon)."]}}